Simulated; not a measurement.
{"formula": "Sr2In7", "space_group": "P-3m1", "property": "Bader charges", "method": {"name": "r²SCAN, with Bader's analysis of the density", "program": "our DFT code", "known_error": "In our tests on over 100 crystals, our DFT code's and VASP's mean charges of an element differed by 0.01 e in the median, and by about 0.3 e at most, in perchlorates, where our DFT code's match a calculation with all the electrons."}, "notes": ["Sites are numbered by element in the order of the structure's list, and are given only where an element's atoms differ by 0.05 e or more.", "A Bader charge is not an oxidation state: in a salt it's usually smaller, and in an alloy it also counts how the atoms share the space.", "Our own script averages the atoms' charges, and gives any maximum of the density on a bond between two like atoms of a non-metal or metalloid to those atoms.", "Electrons between the atoms, as in an electride, count as an atom's unless the density has a maximum there."], "values": {"mean_charges_e": {"Sr": 1.35, "In": -0.38}, "charges_of_unlike_sites_e": {"In1": -0.24, "In2": -0.41}, "mean_basin_volumes_Å3": {"Sr": 21.8, "In": 30.2}}, "structure": {"cell": {"a": 6.681, "c": 6.602}, "sites": [["Sr", "2d", "1/3", "2/3", 0.1407], ["In", "1a", 0, 0, 0], ["In", "6i", 0.1787, 0.8213, 0.666]], "relaxed_in": "r²SCAN", "starting_structure": "a calculated one from the Open Quantum Materials Database"}, "ground_state": {"method": "r²SCAN", "program": "our DFT code", "energy_above_hull_meV_per_atom": 17, "magnetic_order": "none"}, "run_times": {"this_property": ["Our DFT code, r²SCAN single point with Bader charges (9 atoms, 486 k-points): 25 s on 4 vCPUs (AMD EPYC)."]}}